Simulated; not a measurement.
{"formula": "Ti3FePd2Al3", "space_group": "P-62m", "property": "orbital make-up of the electronic states", "method": {"name": "r²SCAN, with Löwdin's projections of the states", "program": "our DFT code", "known_error": "In our tests on 61 crystals, our DFT code and VASP agreed within 0.05 eV on a centre and 1 point on a share nine times in ten, but another choice of orbitals often changes a share by 10 to 60% of itself, and typically moves a centre by 0.1 eV, or by 0.3 for an early metal's d and 0.7 for a metal's p."}, "notes": ["Our DFT code projects the states on free atoms' orbitals, made orthogonal by Löwdin's method, and our own script averages over energy, so counts and shares are approximate.", "A shell's centre is the mean energy of the middle 80% of its filled states, over all its element's atoms, and its marks are the means around their 10% and 90% points. Its count includes its share of the bonds, so a formally empty shell has one too.", "Energies are from the Fermi level, and states are counted down to −12 eV, or −17 for Ti 3d and Al 3p. A shell may have gaps between its marks, so its centre is a mean and needn't be a level. Weight in a distant band can pull a mark far out, and the centre too.", "Densities of states are of both spins, and are converged to about 5%, except beside narrow peaks and in dips. Those at the Fermi level are averaged over about 0.1 eV, so beside a steep edge they take in its tail.", "The rest of the states lies in shells that aren't named, such as most elements' outer s, or in no orbital, as between the atoms. Most metals' empty p shells aren't projected on, so their neighbours' counts and shares take in part of that weight.", "The remaining notes are on the crystal's structure and ground state.", "r²SCAN puts the magnetic metals Cr, Fe and Co too low in energy beside many of their compounds, so one that has been made can seem unstable, most of all where that element is among its competing phases.", "r²SCAN can give a metal moments that are too large, or that the real one lacks, and can choose the wrong order."], "structure": {"cell": {"a": 7.313, "c": 2.914}, "sites": [["Ti", "3f", 0.2598, 0, 0], ["Fe", "1b", 0, 0, 0.5], ["Pd", "2c", "1/3", "2/3", 0], ["Al", "3g", 0.6169, 0, 0.5]], "relaxed_in": "r²SCAN", "starting_structure": "a calculated one from the Alexandria database"}, "values": {"filled_shells": {"Ti 3d": {"electrons_per_atom": 2.9, "centre_eV": -2.08, "lower_mark_eV": -4.6, "upper_mark_eV": -0.3}, "Fe 3d": {"electrons_per_atom": 6.9, "centre_eV": -2.44, "lower_mark_eV": -3.6, "upper_mark_eV": -1.3}, "Pd 4d": {"electrons_per_atom": 9.3, "centre_eV": -4.03, "lower_mark_eV": -5.4, "upper_mark_eV": -2.4}, "Al 3p": {"electrons_per_atom": 2.5, "centre_eV": -3.3, "lower_mark_eV": -6.5, "upper_mark_eV": -0.7}}, "states_at_the_fermi_level_per_eV_per_atom": 0.46, "mean_states_per_eV_per_atom_in_ranges_from_the_fermi_level": {"−1.5 to 0 eV": 0.56, "−0.3 to 0 eV": 0.57, "0 to 0.3 eV": 0.5, "0 to 1.5 eV": 0.81}, "shares_at_the_fermi_level_percent": {"Ti 3d": 56, "Al 3p": 16, "Pd 4d": 10, "Fe 3d": 8, "the rest": 10}, "states_at_the_fermi_level_per_eV_per_atom_of_its_element": {"Ti 3d": 0.77, "Fe 3d": 0.35, "Pd 4d": 0.2, "Al 3p": 0.21}}, "ground_state": {"method": "r²SCAN", "program": "our DFT code", "energy_above_hull_meV_per_atom": 53, "magnetic_order": "ferrimagnetic"}, "notes_on_the_results": {"notes": ["Within 1.5 eV of the Fermi level the density of states, per eV and atom and averaged over about 0.1 eV, is highest (1.22) at +0.70 eV. Within 1.5 eV of the Fermi level it is lowest (0.37) at −0.55 eV."]}, "run_times": {"this_property": ["Our DFT code, r²SCAN single point with density of states (9 atoms, 432 k-points, 2,662-point k-mesh for the density of states, spin-polarised): 61 s on 16 vCPUs (AMD EPYC)."]}}